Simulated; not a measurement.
{"formula": "MgVP2O7", "space_group": "P2_1/c", "property": "altermagnetism and spin splitting", "method": {"name": "r²SCAN+U (U = 1 eV on V)", "program": "dft", "known_error": "Its classing of a given order agreed with a second analysis for all 137 antiferromagnets in our tests, so it is as sure as the calculated order and structure."}, "notes": ["The remaining notes are on the crystal's structure and ground state.", "In our tests on oxides, the gap in r²SCAN with a U missed measured ones by 0.5 eV on average, and was about as often too wide as too narrow.", "r²SCAN+U can choose the wrong magnetic order, or give one to a crystal that really has none."], "values": {"is_altermagnet": false, "largest_spin_moment_within_a_sphere_μB": 2.28, "best_other_order_less_best_altermagnet_meV_per_magnetic_atom": -4.7}, "structure": {"cell": {"a": 7.021, "b": 8.442, "c": 9.075, "beta": 113.25}, "sites": [["Mg", "4e", 0.1936, 0.0573, 0.315], ["V", "4e", 0.2667, 0.075, 0.8949], ["P", "4e", 0.0293, 0.72, 0.9657], ["P", "4e", 0.4346, 0.7305, 0.2508], ["O", "4e", 0.0186, 0.0897, 0.6598], ["O", "4e", 0.0462, 0.617, 0.3994], ["O", "4e", 0.1219, 0.2229, 0.4511], ["O", "4e", 0.2491, 0.665, 0.0927], ["O", "4e", 0.3829, 0.2356, 0.3009], ["O", "4e", 0.3733, 0.6127, 0.7954], ["O", "4e", 0.4699, 0.6017, 0.3766]], "relaxed_in": "r²SCAN+U (U = 1 eV on V)", "starting_structure": "a calculated one from the Materials Project"}, "ground_state": {"method": "r²SCAN+U", "program": "dft", "energy_above_hull_meV_per_atom": 9, "magnetic_order": "antiferromagnetic"}, "notes_on_the_results": {"notes": ["In the calculated order, spins are opposed in all of the V–V pairs at 3.32 Å. The real crystal's pattern can be another.", "It isn't an altermagnet, since an inversion takes one spin's atoms to the other's, which makes the two spins' bands the same at every k-point. Of the orders that were searched, the best altermagnet lies 4.7 meV per V higher. That compares the best order of each sort on the structure and k-points of the search's rougher runs, and so leaves out what each gains by relaxing."]}}